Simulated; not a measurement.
{"formula": "SrLa2As3", "space_group": "P-3m1", "property": "plasma frequency and Fermi velocity", "method": {"name": "r²SCAN+rVV10", "program": "The DFT code and BoltzTraP2 26.3.1", "known_error": "In our tests on 28 metals, its plasma frequencies missed the measured ones by 13% in the median and were mostly too high, most of all in the magnets Fe and FeSn, at 1.7 and 2.6 times the measured."}, "notes": ["BoltzTraP2 interpolated the bands from 846 irreducible k-points. The sums over the Fermi surface are at 300 K, without spin–orbit coupling. The plasma frequency is Drude's, unscreened. All electrons are taken to have one mean free path λ, which isn't calculated. Correlations that make electrons heavier are left out."], "structure": {"cell": {"a": 4.395, "c": 10.79}, "sites": [["Sr", "1a", 0, 0, 0], ["La", "2d", "1/3", "2/3", 0.3319], ["As", "1b", 0, 0, 0.5], ["As", "2d", "1/3", "2/3", 0.8214]], "relaxed_in": "r²SCAN+rVV10", "starting_structure": "a calculated one from the Alexandria database"}, "values": {"plasma_frequency_eV": 2.64, "rms_fermi_velocity_1e5_m_per_s": 2.99, "resistivity_times_mean_free_path_1e-16_ohm_m2": 22.8, "lowest_plasma_frequency_eV": 2.17, "highest_plasma_frequency_eV": 2.84, "resistivity_times_mean_free_path_along_best_axis_1e-16_ohm_m2": 20.3, "resistivity_times_mean_free_path_along_worst_axis_1e-16_ohm_m2": 30.2}, "ground_state": {"method": "r²SCAN+rVV10", "program": "dft", "energy_above_hull_meV_per_atom": 103, "magnetic_order": "none"}, "notes_on_the_results": {"notes": ["The plasma frequency is 2.84 eV in the ab plane and 2.17 along c, with a root mean square of 2.64. On their own k-mesh, these sums have 0.89 states per eV and atom at the Fermi level.", "The resistivity times λ is 20.3 × 10⁻¹⁶ Ω m² in the ab plane and 30.2 along c, with a harmonic mean of 22.8."]}, "run_times": {"this_property": ["r²SCAN+rVV10 single point with band energies (6 atoms, 243 k-points, bands at 60 k-points): 17 s on 4 vCPUs (Intel Xeon).", "r²SCAN+rVV10 single point with band energies, 6 runs (6 atoms, 243 k-points): from 6 s (bands at 119 k-points) to 14 s (bands at 320 k-points) on 16 vCPUs, summing to 59 s.", "BoltzTraP2, band interpolation and Boltzmann transport, 4 runs (6 atoms, 5 bands): from 2 s (60 irreducible k-points) to 5 s (846 irreducible k-points) on 4 vCPUs (Intel Xeon), summing to 13 s.", "Together these used 18 vCPU-minutes."]}}